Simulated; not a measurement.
{"formula": "GdTbCu2O2Te2", "space_group": "P4mm", "property": "effective masses", "method": {"name": "r²SCAN without spin–orbit coupling or phonons, as the bare bands' conductivity masses, averaged over each edge's carriers at 300 K", "program": "Our DFT code and BoltzTraP2 26.3.1", "known_error": "We have no test on magnets, whose masses depend strongly on the functional."}, "notes": ["A carrier's mass is the harmonic mean over directions.", "The distance to the next band is the least at one k-point, among the states within 0.1 eV of the edge.", "Spin–orbit coupling on its heavy atoms can change the masses markedly.", "Real 4f levels, which are left out, can lie within the gap, and then take the place of a band edge.", "The moments are held in their order, which a real crystal may have lost at 300 K. Another order, even of nearly the same energy, can halve or double a heavy mass.", "The remaining notes are on the crystal's structure and ground state.", "Tb is calculated as trivalent, with its 4f electrons held in the core, so their moment and levels are left out. Its PAW file is pslibrary's, regenerated with an added f projector that was set by agreement with VASP.", "Tb's filled 4f level can really lie above the anions' bands, and narrow the gap greatly.", "The gap in r²SCAN is typically 20 to 30% too narrow, by our tests.", "With spin–orbit coupling a gap in r²SCAN is usually too narrow, so it needn't be nearer the real one than the gap without.", "The ground state's values with spin–orbit coupling are our DFT code's without it, plus the changes that VASP finds in r²SCAN, since our DFT code can't add it with our PAW files that hold 4f electrons in the core.", "r²SCAN can choose the wrong magnetic order, or give one to a crystal that really has none."], "caution": "The crystal's structure or ground state is in some doubt; see the notes after the results.", "values": {"electron_mass_mₑ": 2.4, "electron_masses_by_direction_mₑ": {"in the ab plane": 4.2, "along c": 1.3}, "electron_density_of_states_mass_mₑ": 5.6, "effective_density_of_conduction_states_at_300_K_per_cm3": 3.4e+20, "distance_to_the_next_conduction_band_of_its_spin_eV": 0.0, "hole_mass_mₑ": 0.53, "hole_masses_by_direction_mₑ": {"in the ab plane": 0.38, "along c": 2.3}, "hole_density_of_states_mass_mₑ": 2.7, "effective_density_of_valence_states_at_300_K_per_cm3": 1.1e+20, "distance_to_the_next_valence_band_of_its_spin_eV": 0.0}, "structure": {"cell": {"a": 4.006, "c": 9.381}, "sites": [["Gd", "1a", 0, 0, 0], ["Tb", "1b", 0.5, 0.5, 0.2337], ["Cu", "2c", 0.5, 0, 0.6175], ["O", "2c", 0.5, 0, 0.1192], ["Te", "1a", 0, 0, 0.4331], ["Te", "1b", 0.5, 0.5, 0.8018]], "relaxed_in": "r²SCAN", "starting_structure": "a calculated one from the Open Quantum Materials Database"}, "ground_state": {"method": "r²SCAN", "program": "our DFT code", "energy_above_hull_meV_per_atom": 37, "magnetic_order_without_the_4f_moments_of_Tb": "antiferromagnetic"}, "notes_on_the_results": {"notes": ["Two bands of one spin meet at the valence top, to within 5 meV.", "The magnetic cell is twice as large as the crystal's primitive cell. That folds the bands, so the next band can be the same one, brought from another wavevector.", "The remaining notes are on the crystal's structure and ground state.", "The ground state's band edges weren't searched for again with spin–orbit coupling, so its gap with that may be too wide."]}, "run_times": {"this_property": ["Our DFT code, r²SCAN single point with band energies, 6 runs (16 atoms, 128 k-points, spin-polarised): from 35 s (bands at 30 k-points) to 2.8 min (bands at 250 k-points) on 16 vCPUs, summing to 8.9 min.", "Our DFT code, r²SCAN single point with band energies (16 atoms, 128 k-points, bands at 1 k-point, spin-polarised): 29 s on 4 vCPUs (AMD EPYC).", "BoltzTraP2, band interpolation and Boltzmann transport (16 atoms, 30 bands, 652 irreducible k-points): 30 s on 4 vCPUs (AMD EPYC).", "Together these used 2.4 vCPU-hours."]}}